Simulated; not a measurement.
{"material": "amorphous In₃₅Sn₃₅Mg₃₀ oxide", "family": "amorphous oxide semiconductors", "design": {"base": "In", "second": "Mg", "second_percent": 30, "third": "Sn", "third_percent": 35, "fourth": null, "fourth_percent": 0}, "nominal_atomic_percent": {"In": 13.86, "Mg": 11.88, "O": 60.4, "Sn": 13.86}, "method": "One cell of this glass, which learned potentials quenched from the melt and DFT then relaxed. One cell's values scatter about the glass's. Springs kept the hot anions from pairing. So fast a quench leaves more disorder than a real glass has, and the composition may really crystallise or unmix. VASP then calculated the cells in r²SCAN+rVV10 at one k-point, without spin. A cell counts as relaxed if no force is over 0.15 eV/Å. A learned potential proposes how the ions follow a strain or a field, and directions in which it slides are pinned. That can leave one cell's modulus a fifth too high. The moduli are Voigt's averages, an upper bound. Neighbours are counted within 1.32 times the cation's usual distance to its three nearest anions, and their means are over the cations. The mean bond length averages each kind of bond's median. The formation energy is from the elements' crystals and molecules, whose runs had their own cutoff and k-meshes, with no correction. The electrons' responses are plain r²SCAN's. ε∞ is from our DFT code, by perturbation theory on a 3×3×3 mesh, with the cells as VASP had relaxed them. The ions' part of κ is VASP's, with Born charges from a finite field at one k-point. The spectrum is VASP's, of independent electrons on a 3×3×3 mesh, with the empty bands raised by HSE06's shift. Tauc's line is fitted where α is 30,000 to 200,000 per cm, and no gap is given where it ends well below the cells' lowest transitions. The index is at 633 nm, from our DFT code's ε∞, with that spectrum's dispersion.", "check_against_measurements": {"summary": "Against measurements on dense films and bulk glasses of oxides and oxynitrides, this method's mean error, and its root-mean-square error in a change, were: density 1% low and 5% (45 cases); Young's modulus 18% low and 21% (29 cases); index 1% high and 3% (34 cases); dielectric constant κ 3% low and 37% (76 cases); Tauc gap 13% low and 23% (31 cases, and 1 with no value). Over amorphous materials of all sorts, they were 1% high and 2% for 50 bond lengths, and 1% high and 13% for 53 coordination numbers. No formation energy or thermal conductivity was compared. Those cases had ε∞ from VASP's finite field at one k-point, so the index and κ with our DFT code's ε∞ haven't been compared with measurements.", "properties": {"density": {"bar": "met", "least_change_taken_as_resolved": "12%"}, "Young's modulus": {"bar": "missed, with an error in a change of 21% (23% among films), against a bar of 11% and 64% for predicting no change", "least_change_taken_as_resolved": "26%"}, "refractive index": {"bar": "missed, with an error in a change of 4.1% among films, against a bar of 3.5% and 19% for predicting no change", "least_change_taken_as_resolved": "7%"}, "dielectric constant κ": {"bar": "missed, with an error in a change of 37% (45% among films), against a bar of 15% and 90% for predicting no change", "least_change_taken_as_resolved": "57%"}, "mean bond length": {"bar": "missed, with an error in a change of 2.7% among films, against a bar of 2% and 22% for predicting no change", "least_change_taken_as_resolved": "4%"}, "mean coordination number": {"bar": "missed, with an error in a change of 13% (15% among films), against a bar of 10% and 69% for predicting no change", "least_change_taken_as_resolved": "17%"}}}, "atoms_in_the_cell": {"In": 14, "Mg": 12, "O": 61, "Sn": 14}, "density_g_per_cm3": 5.862, "youngs_modulus_gpa": 120.172, "mean_coordination": 5.35, "mean_bond_length_angstrom": 2.085, "formation_energy_ev_per_atom": -2.055, "static_dielectric_constant": 13.134, "refractive_index": 2.029, "bulk_modulus_gpa": 118.351, "shear_modulus_gpa": 45.152, "electronic_dielectric_constant": 3.939, "hse06_gap_between_levels_at_gamma_ev": 2.835, "failures": [], "structure_from_the_learned_potential": {"cubic_cell_side_angstrom": 10.893, "positions_angstrom": {"In": [[9.442, 0.076, 7.647], [7.523, 10.328, 10.264], [2.01, 9.689, 1.964], [4.258, 0.957, 10.616], [6.351, 4.557, 6.489], [1.237, 8.321, 6.575], [1.275, 2.454, 2.582], [7.03, 7.093, 4.11], [1.018, 3.261, 5.839], [5.724, 9.836, 2.477], [5.061, 5.679, 9.261], [0.63, 6.964, 3.399], [9.557, 1.439, 4.809], [6.317, 10.704, 5.643]], "Mg": [[9.899, 7.662, 9.37], [3.355, 2.548, 7.791], [4.72, 8.531, 10.842], [9.267, 8.887, 5.367], [8.342, 4.805, 9.334], [6.094, 2.549, 4.167], [8.726, 4.466, 3.271], [10.076, 2.06, 10.879], [10.741, 2.935, 8.342], [1.654, 5.309, 7.803], [3.957, 6.709, 2.004], [2.294, 4.118, 10.474]], "O": [[8.024, 5.194, 5.123], [9.106, 6.291, 10.794], [8.046, 2.584, 3.955], [7.397, 5.834, 2.468], [1.925, 10.326, 7.715], [1.778, 3.412, 8.567], [10.871, 3.022, 4.102], [8.421, 10.733, 5.662], [9.948, 0.65, 2.854], [6.24, 2.709, 2.124], [5.244, 0.813, 3.854], [0.805, 7.082, 8.284], [6.095, 1.803, 6.29], [8.217, 8.792, 0.735], [5.921, 9.508, 7.477], [10.724, 0.943, 9.317], [2.34, 4.936, 5.965], [5.544, 10.318, 0.307], [8.708, 6.418, 8.217], [1.969, 0.577, 3.206], [1.879, 8.338, 4.511], [3.394, 8.058, 6.716], [2.909, 7.952, 0.841], [3.052, 3.025, 3.602], [6.23, 7.572, 9.844], [4.375, 5.359, 0.61], [9.062, 3.362, 1.503], [10.692, 4.582, 7.036], [9.849, 3.74, 9.87], [2.617, 1.956, 6.103], [5.241, 4.117, 4.849], [7.932, 7.654, 6.077], [10.447, 9.428, 6.781], [1.087, 5.73, 10.865], [0.475, 8.814, 10.229], [10.308, 5.511, 2.587], [4.657, 6.648, 4.08], [7.665, 3.687, 7.85], [2.389, 5.814, 2.965], [4.945, 3.715, 8.12], [7.492, 10.779, 2.71], [6.138, 2.148, 10.306], [5.866, 6.344, 7.438], [10.615, 7.09, 5.364], [0.191, 8.786, 2.242], [3.044, 5.864, 9.155], [3.661, 2.821, 0.282], [5.929, 8.916, 4.496], [5.687, 7.817, 1.593], [0.785, 3.124, 0.756], [3.785, 9.377, 2.955], [3.405, 8.909, 9.429], [10.376, 1.814, 6.69], [2.309, 0.133, 0.268], [4.321, 0.863, 8.505], [8.779, 0.672, 0.51], [8.508, 9.073, 8.826], [6.753, 4.996, 10.517], [3.964, 10.394, 5.698], [8.707, 8.372, 3.585], [7.725, 0.741, 8.621]], "Sn": [[3.89, 8.437, 4.774], [1.976, 7.359, 10.026], [3.386, 1.102, 4.508], [7.313, 6.869, 0.735], [9.376, 5.952, 6.394], [1.269, 10.489, 9.55], [9.251, 9.694, 2.226], [10.354, 4.835, 0.697], [8.053, 1.731, 2.083], [5.478, 3.695, 0.621], [6.374, 2.167, 8.277], [3.906, 9.827, 7.701], [7.104, 7.874, 7.918], [3.485, 4.907, 4.365]]}}, "structure_relaxed_by_dft": {"cubic_cell_side_angstrom": 10.872, "positions_angstrom": {"In": [[9.419, 0.076, 7.632], [7.498, 10.302, 10.239], [1.998, 9.672, 1.969], [4.242, 0.962, 10.612], [6.346, 4.545, 6.471], [1.236, 8.312, 6.561], [1.298, 2.454, 2.558], [7.003, 7.07, 4.102], [1.012, 3.264, 5.827], [5.713, 9.821, 2.476], [5.046, 5.668, 9.227], [0.622, 6.951, 3.391], [9.565, 1.425, 4.783], [6.321, 10.678, 5.632]], "Mg": [[9.876, 7.648, 9.355], [3.343, 2.54, 7.782], [4.705, 8.515, 10.829], [9.251, 8.867, 5.347], [8.327, 4.797, 9.316], [6.096, 2.537, 4.17], [8.708, 4.447, 3.267], [10.055, 2.055, 10.863], [10.718, 2.932, 8.327], [1.656, 5.304, 7.791], [3.942, 6.703, 2.006], [2.288, 4.11, 10.458]], "O": [[8.016, 5.169, 5.11], [9.084, 6.275, 10.77], [8.041, 2.567, 3.95], [7.37, 5.808, 2.462], [1.926, 10.315, 7.697], [1.774, 3.408, 8.554], [10.867, 3.012, 4.079], [8.416, 10.713, 5.644], [9.946, 0.63, 2.838], [6.23, 2.707, 2.131], [5.241, 0.809, 3.834], [0.798, 7.074, 8.271], [6.075, 1.799, 6.273], [8.195, 8.766, 0.726], [5.911, 9.492, 7.465], [10.695, 0.949, 9.296], [2.344, 4.936, 5.955], [5.529, 10.3, 0.307], [8.682, 6.405, 8.203], [1.966, 0.574, 3.207], [1.869, 8.341, 4.489], [3.39, 8.036, 6.706], [2.897, 7.943, 0.846], [3.067, 3.021, 3.586], [6.21, 7.564, 9.819], [4.368, 5.355, 0.623], [9.05, 3.345, 1.502], [10.675, 4.577, 7.028], [9.823, 3.727, 9.85], [2.613, 1.959, 6.093], [5.236, 4.106, 4.837], [7.915, 7.64, 6.059], [10.426, 9.41, 6.769], [1.079, 5.722, 10.844], [0.462, 8.812, 10.211], [10.282, 5.497, 2.589], [4.65, 6.633, 4.078], [7.65, 3.674, 7.84], [2.382, 5.803, 2.963], [4.926, 3.708, 8.112], [7.484, 10.75, 2.708], [6.121, 2.149, 10.296], [5.849, 6.333, 7.406], [10.602, 7.08, 5.356], [0.184, 8.754, 2.218], [3.033, 5.849, 9.148], [3.645, 2.821, 0.318], [5.92, 8.897, 4.493], [5.673, 7.801, 1.594], [0.79, 3.12, 0.739], [3.777, 9.355, 2.942], [3.398, 8.893, 9.414], [10.364, 1.81, 6.673], [2.292, 0.146, 0.274], [4.319, 0.865, 8.496], [8.764, 0.659, 0.499], [8.495, 9.057, 8.805], [6.735, 4.992, 10.489], [3.952, 10.378, 5.689], [8.69, 8.337, 3.568], [7.695, 0.734, 8.597]], "Sn": [[3.881, 8.424, 4.764], [1.965, 7.349, 10.014], [3.388, 1.103, 4.504], [7.294, 6.85, 0.731], [9.36, 5.943, 6.382], [1.263, 10.48, 9.528], [9.231, 9.666, 2.21], [10.332, 4.827, 0.7], [8.033, 1.72, 2.073], [5.469, 3.694, 0.63], [6.35, 2.159, 8.264], [3.903, 9.809, 7.688], [7.087, 7.861, 7.9], [3.484, 4.897, 4.355]]}}, "run_times": ["r²SCAN response to a field in our DFT code, 4 runs (101 atoms): 27 to 35 s each on one H100."]}